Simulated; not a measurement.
{"material": "amorphous Al₀.₈Ge₀.₂O₁.₆ on 4H-SiC", "family": "amorphous insulators on GaN and silicon carbide", "design": {"channel": "4H-SiC", "host": "Al", "guest": "Ge", "share": 0.2, "nitrogen": 0}, "what": "one periodic stack of amorphous Al₀.₈Ge₀.₂O₁.₆ and 4H-SiC(0001), with two interfaces", "formula": "Al36C120Ge9H24O84Si120", "method": "Quenched from the melt with the learned potential PET-MAD, and partly relaxed in r²SCAN with the channel's inner planes held. The barriers use this stack's line-up, HSE06 edges for the channel, and dielectric-dependent PBE0 edges for the vibrating glass. The channel is two mirrored halves, whose backs are capped with hydrogen and face each other across a gap.", "check_against_measurements": {"summary": "Barriers for holes were compared with 18 photoemission values from three groups, mostly of simple oxides on GaN. A change of insulator within one group's values was 0.63 eV off, against 1.03 eV for predicting no change, but among the metal oxides alone it was hardly better than predicting no change. Barriers for electrons failed the same check (1.6 eV off, no better than no change), and oxynitrides, the interface's own dipole and the other properties are unchecked.", "properties": {"barrier for holes": {"bar": "missed, with an error in a change of 0.63 eV, where 0.5 was allowed and predicting no change gives 1.03", "least_change_taken_as_resolved": "0.65 eV"}}, "failed": {"barrier for electrons": "an error in a change of 1.63 eV, against a bar of 0.50 and 1.60 for predicting no change"}}, "known_limit": "Against 12 measured cases on GaN and SiC, ten of this method's conduction edges were within about 0.8 eV, as often high as low. MgO's was about 3 eV too low, and that of an oxide of Al and Ti 1.5 eV too high. So a change in the barrier for electrons between insulators was no better than predicting none.", "caveats": ["By our own rule, a cell is partly crystallised if its cations' strongest Bragg peak is over half a perfect crystal's. Glassy ones have 0.15 to 0.4 of it, and some lie between.", "The hybrid's gaps of these glasses can miss those of real films by about 2 eV either way. Silica's is 9.9 eV against a measured 8.9 (Afanas'ev and Stesmans, 2000), and MgO's barriers on GaN are 2.3 eV for holes and 0.1 for electrons, against a measured 1.2 and 2.8 (Supardan and colleagues, 2019)."], "against_photoemission": "This very pair wasn't compared. In the check's Al₂O₃ on 4H-SiC, the insulator's conduction edge over the channel's valence edge is 0.82 eV below one group's measured value, and the barrier for holes is 0.71 eV above one group's measured value. This design may miss by another amount.", "quench_ps": 14.1, "partly_crystallised": false, "strongest_bragg_peak_of_the_cations": 0.215, "barriers_ev": {"electrons": 0.167, "holes": 3.491}, "r2scan_gap_at_one_k_point_ev": 2.01, "largest_force_left_ev_angstrom": 0.102, "structure_from_learned_potential": {"lattice_angstrom": [[9.228, 5.328, 0.0], [-9.228, 5.328, 0.0], [0.0, 0.0, 46.092]], "sites_fractional": [["Si", 1.0, 0.5006, 0.5944], ["Si", 0.1623, 0.8294, 0.5943], ["Si", 0.9972, 0.9981, 0.596], ["Si", 0.169, 0.3339, 0.5959], ["Si", 0.3319, 0.6673, 0.5942], ["Si", 0.3361, 0.1654, 0.596], ["Si", 0.4989, 0.4983, 0.595], ["Si", 0.6672, 0.8411, 0.5964], ["Si", 0.4955, 0.9975, 0.5936], ["Si", 0.6668, 0.3355, 0.594], ["Si", 0.8317, 0.6633, 0.5956], ["Si", 0.8282, 0.1649, 0.5942], ["C", 0.1655, 0.6652, 0.5804], ["C", 0.3302, 0.9982, 0.581], ["C", 0.1675, 0.1658, 0.5828], ["C", 0.333, 0.4994, 0.5813], ["C", 0.4996, 0.8334, 0.5809], ["C", 0.4991, 0.3332, 0.581], ["C", 0.6652, 0.6691, 0.583], ["C", 0.8335, 0.0016, 0.5811], ["C", 0.663, 0.1654, 0.5803], ["C", 0.8336, 0.5004, 0.5801], ["C", 0.9968, 0.8322, 0.5814], ["C", 0.0002, 0.3313, 0.582], ["Si", 0.1661, 0.6663, 0.5399], ["Si", 0.3327, 0.9999, 0.5401], ["Si", 0.1668, 0.1665, 0.5409], ["Si", 0.3331, 0.4996, 0.5402], ["Si", 0.5003, 0.8334, 0.54], ["Si", 0.4997, 0.3332, 0.5401], ["Si", 0.6663, 0.6674, 0.5409], ["Si", 0.8333, 0.0002, 0.5402], ["Si", 0.666, 0.1664, 0.5398], ["Si", 0.8335, 0.5004, 0.5399], ["Si", 0.9991, 0.833, 0.5404], ["Si", 0.0002, 0.3327, 0.5404], ["C", 0.1667, 0.5, 0.5264], ["C", 0.3333, 0.8333, 0.5264], ["C", 0.1667, 1.0, 0.5264], ["C", 0.3333, 0.3333, 0.5264], ["C", 0.5, 0.6667, 0.5264], ["C", 0.5, 0.1667, 0.5264], ["C", 0.6667, 0.5, 0.5264], ["C", 0.8333, 0.8333, 0.5264], ["C", 0.6667, 1.0, 0.5264], ["C", 0.8333, 0.3333, 0.5264], ["C", 0.0, 0.6667, 0.5264], ["C", 0.0, 0.1667, 0.5264], ["Si", 0.1667, 0.5, 0.4853], ["Si", 0.3333, 0.8333, 0.4853], ["Si", 0.1667, 1.0, 0.4853], ["Si", 0.3333, 0.3333, 0.4853], ["Si", 0.5, 0.6667, 0.4853], ["Si", 0.5, 0.1667, 0.4853], ["Si", 0.6667, 0.5, 0.4853], ["Si", 0.8333, 0.8333, 0.4853], ["Si", 0.6667, 1.0, 0.4853], ["Si", 0.8333, 0.3333, 0.4853], ["Si", 0.0, 0.6667, 0.4853], ["Si", 0.0, 0.1667, 0.4853], ["C", 0.1667, 0.6667, 0.4716], ["C", 0.3333, 0.0, 0.4716], ["C", 0.1667, 0.1667, 0.4716], ["C", 0.3333, 0.5, 0.4716], ["C", 0.5, 0.8333, 0.4716], ["C", 0.5, 0.3333, 0.4716], ["C", 0.6667, 0.6667, 0.4716], ["C", 0.8333, 0.0, 0.4716], ["C", 0.6667, 0.1667, 0.4716], ["C", 0.8333, 0.5, 0.4716], ["C", 0.0, 0.8333, 0.4716], ["C", 0.0, 0.3333, 0.4716], ["Si", 0.1667, 0.6667, 0.4307], ["Si", 0.3333, 0.0, 0.4307], ["Si", 0.1667, 0.1667, 0.4307], ["Si", 0.3333, 0.5, 0.4307], ["Si", 0.5, 0.8333, 0.4307], ["Si", 0.5, 0.3333, 0.4307], ["Si", 0.6667, 0.6667, 0.4307], ["Si", 0.8333, 0.0, 0.4307], ["Si", 0.6667, 0.1667, 0.4307], ["Si", 0.8333, 0.5, 0.4307], ["Si", 0.0, 0.8333, 0.4307], ["Si", 0.0, 0.3333, 0.4307], ["C", 1.0, 0.5, 0.4171], ["C", 0.1667, 0.8333, 0.4171], ["C", 0.0, 0.0, 0.4171], ["C", 0.1667, 0.3333, 0.4171], ["C", 0.3333, 0.6667, 0.4171], ["C", 0.3333, 0.1667, 0.4171], ["C", 0.5, 0.5, 0.4171], ["C", 0.6667, 0.8333, 0.4171], ["C", 0.5, 1.0, 0.4171], ["C", 0.6667, 0.3333, 0.4171], ["C", 0.8333, 0.6667, 0.4171], ["C", 0.8333, 0.1667, 0.4171], ["Si", 1.0, 0.5, 0.376], ["Si", 0.1667, 0.8333, 0.376], ["Si", 0.0, 0.0, 0.376], ["Si", 0.1667, 0.3333, 0.376], ["Si", 0.3333, 0.6667, 0.376], ["Si", 0.3333, 0.1667, 0.376], ["Si", 0.5, 0.5, 0.376], ["Si", 0.6667, 0.8333, 0.376], ["Si", 0.5, 1.0, 0.376], ["Si", 0.6667, 0.3333, 0.376], ["Si", 0.8333, 0.6667, 0.376], ["Si", 0.8333, 0.1667, 0.376], ["C", 0.1667, 0.6667, 0.3624], ["C", 0.3333, 0.0, 0.3624], ["C", 0.1667, 0.1667, 0.3624], ["C", 0.3333, 0.5, 0.3624], ["C", 0.5, 0.8333, 0.3624], ["C", 0.5, 0.3333, 0.3624], ["C", 0.6667, 0.6667, 0.3624], ["C", 0.8333, 0.0, 0.3624], ["C", 0.6667, 0.1667, 0.3624], ["C", 0.8333, 0.5, 0.3624], ["C", 0.0, 0.8333, 0.3624], ["C", 0.0, 0.3333, 0.3624], ["H", 0.1667, 0.6667, 0.3392], ["H", 0.3333, 0.0, 0.3392], ["H", 0.1667, 0.1667, 0.3392], ["H", 0.3333, 0.5, 0.3392], ["H", 0.5, 0.8333, 0.3392], ["H", 0.5, 0.3333, 0.3392], ["H", 0.6667, 0.6667, 0.3392], ["H", 0.8333, 0.0, 0.3392], ["H", 0.6667, 0.1667, 0.3392], ["H", 0.8333, 0.5, 0.3392], ["H", 0.0, 0.8333, 0.3392], ["H", 0.0, 0.3333, 0.3392], ["Si", 0.0065, 0.5068, 0.0005], ["Si", 0.1682, 0.8381, 0.0005], ["Si", 0.0024, 0.0089, 0.0004], ["Si", 0.175, 0.3395, 0.0006], ["Si", 0.3363, 0.6708, 0.0], ["Si", 0.3359, 0.1727, 0.9984], ["Si", 0.5012, 0.5015, 0.0022], ["Si", 0.6696, 0.8343, 0.9996], ["Si", 0.5068, 0.008, 0.9977], ["Si", 0.6697, 0.3355, 0.0011], ["Si", 0.8338, 0.6646, 1.0], ["Si", 0.8364, 0.1695, 0.9998], ["C", 0.1697, 0.6707, 0.0145], ["C", 0.3378, 0.0057, 0.0121], ["C", 0.1705, 0.1706, 0.0143], ["C", 0.3378, 0.5059, 0.0148], ["C", 0.5038, 0.8387, 0.0123], ["C", 0.5032, 0.3354, 0.014], ["C", 0.6698, 0.6679, 0.0141], ["C", 0.8335, 0.0029, 0.0137], ["C", 0.6712, 0.1703, 0.0136], ["C", 0.8376, 0.5021, 0.0138], ["C", 0.9986, 0.8365, 0.0126], ["C", 0.004, 0.3373, 0.0125], ["Si", 0.1672, 0.6672, 0.0549], ["Si", 0.3345, 0.0013, 0.0538], ["Si", 0.1676, 0.1672, 0.0547], ["Si", 0.334, 0.5011, 0.0551], ["Si", 0.5006, 0.8346, 0.0539], ["Si", 0.5001, 0.3331, 0.0548], ["Si", 0.6674, 0.667, 0.0549], ["Si", 0.833, 0.0005, 0.0546], ["Si", 0.6672, 0.1667, 0.0546], ["Si", 0.8342, 0.5005, 0.0549], ["Si", 0.9994, 0.8339, 0.0542], ["Si", 0.0006, 0.3339, 0.0543], ["C", 0.1667, 0.5, 0.0682], ["C", 0.3333, 0.8333, 0.0682], ["C", 0.1667, 1.0, 0.0682], ["C", 0.3333, 0.3333, 0.0682], ["C", 0.5, 0.6667, 0.0682], ["C", 0.5, 0.1667, 0.0682], ["C", 0.6667, 0.5, 0.0682], ["C", 0.8333, 0.8333, 0.0682], ["C", 0.6667, 1.0, 0.0682], ["C", 0.8333, 0.3333, 0.0682], ["C", 0.0, 0.6667, 0.0682], ["C", 0.0, 0.1667, 0.0682], ["Si", 0.1667, 0.5, 0.1093], ["Si", 0.3333, 0.8333, 0.1093], ["Si", 0.1667, 1.0, 0.1093], ["Si", 0.3333, 0.3333, 0.1093], ["Si", 0.5, 0.6667, 0.1093], ["Si", 0.5, 0.1667, 0.1093], ["Si", 0.6667, 0.5, 0.1093], ["Si", 0.8333, 0.8333, 0.1093], ["Si", 0.6667, 1.0, 0.1093], ["Si", 0.8333, 0.3333, 0.1093], ["Si", 0.0, 0.6667, 0.1093], ["Si", 0.0, 0.1667, 0.1093], ["C", 0.1667, 0.6667, 0.1229], ["C", 0.3333, 0.0, 0.1229], ["C", 0.1667, 0.1667, 0.1229], ["C", 0.3333, 0.5, 0.1229], ["C", 0.5, 0.8333, 0.1229], ["C", 0.5, 0.3333, 0.1229], ["C", 0.6667, 0.6667, 0.1229], ["C", 0.8333, 0.0, 0.1229], ["C", 0.6667, 0.1667, 0.1229], ["C", 0.8333, 0.5, 0.1229], ["C", 0.0, 0.8333, 0.1229], ["C", 0.0, 0.3333, 0.1229], ["Si", 0.1667, 0.6667, 0.1639], ["Si", 0.3333, 0.0, 0.1639], ["Si", 0.1667, 0.1667, 0.1639], ["Si", 0.3333, 0.5, 0.1639], ["Si", 0.5, 0.8333, 0.1639], ["Si", 0.5, 0.3333, 0.1639], ["Si", 0.6667, 0.6667, 0.1639], ["Si", 0.8333, 0.0, 0.1639], ["Si", 0.6667, 0.1667, 0.1639], ["Si", 0.8333, 0.5, 0.1639], ["Si", 0.0, 0.8333, 0.1639], ["Si", 0.0, 0.3333, 0.1639], ["C", 1.0, 0.5, 0.1774], ["C", 0.1667, 0.8333, 0.1774], ["C", 0.0, 0.0, 0.1774], ["C", 0.1667, 0.3333, 0.1774], ["C", 0.3333, 0.6667, 0.1774], ["C", 0.3333, 0.1667, 0.1774], ["C", 0.5, 0.5, 0.1774], ["C", 0.6667, 0.8333, 0.1774], ["C", 0.5, 1.0, 0.1774], ["C", 0.6667, 0.3333, 0.1774], ["C", 0.8333, 0.6667, 0.1774], ["C", 0.8333, 0.1667, 0.1774], ["Si", 1.0, 0.5, 0.2185], ["Si", 0.1667, 0.8333, 0.2185], ["Si", 0.0, 0.0, 0.2185], ["Si", 0.1667, 0.3333, 0.2185], ["Si", 0.3333, 0.6667, 0.2185], ["Si", 0.3333, 0.1667, 0.2185], ["Si", 0.5, 0.5, 0.2185], ["Si", 0.6667, 0.8333, 0.2185], ["Si", 0.5, 1.0, 0.2185], ["Si", 0.6667, 0.3333, 0.2185], ["Si", 0.8333, 0.6667, 0.2185], ["Si", 0.8333, 0.1667, 0.2185], ["C", 0.1667, 0.6667, 0.2322], ["C", 0.3333, 0.0, 0.2322], ["C", 0.1667, 0.1667, 0.2322], ["C", 0.3333, 0.5, 0.2322], ["C", 0.5, 0.8333, 0.2322], ["C", 0.5, 0.3333, 0.2322], ["C", 0.6667, 0.6667, 0.2322], ["C", 0.8333, 0.0, 0.2322], ["C", 0.6667, 0.1667, 0.2322], ["C", 0.8333, 0.5, 0.2322], ["C", 0.0, 0.8333, 0.2322], ["C", 0.0, 0.3333, 0.2322], ["H", 0.1667, 0.6667, 0.2554], ["H", 0.3333, 0.0, 0.2554], ["H", 0.1667, 0.1667, 0.2554], ["H", 0.3333, 0.5, 0.2554], ["H", 0.5, 0.8333, 0.2554], ["H", 0.5, 0.3333, 0.2554], ["H", 0.6667, 0.6667, 0.2554], ["H", 0.8333, 0.0, 0.2554], ["H", 0.6667, 0.1667, 0.2554], ["H", 0.8333, 0.5, 0.2554], ["H", 0.0, 0.8333, 0.2554], ["H", 0.0, 0.3333, 0.2554], ["Al", 0.1478, 0.1644, 0.7024], ["O", 0.1755, 0.6523, 0.681], ["Al", 0.0749, 0.2809, 0.8824], ["O", 0.3968, 0.4007, 0.9117], ["O", 0.017, 0.9846, 0.6907], ["Al", 0.0617, 0.898, 0.7208], ["O", 0.3054, 0.2896, 0.6842], ["Al", 0.2414, 0.2094, 0.8437], ["O", 0.6239, 0.8667, 0.8268], ["O", 0.5309, 0.0355, 0.9628], ["O", 0.507, 0.8392, 0.9008], ["Ge", 0.7298, 0.7853, 0.7455], ["O", 0.2398, 0.0496, 0.8273], ["O", 0.0035, 0.0318, 0.9655], ["O", 0.3746, 0.6552, 0.8094], ["Al", 0.3979, 0.9122, 0.9024], ["O", 0.1731, 0.7301, 0.8387], ["O", 0.8556, 0.4734, 0.8458], ["O", 0.4944, 0.4848, 0.6312], ["O", 0.2228, 0.3651, 0.8576], ["O", 0.649, 0.6671, 0.9133], ["O", 0.5112, 0.8361, 0.678], ["Al", 0.674, 0.0642, 0.8207], ["O", 0.6182, 0.0105, 0.7849], ["Al", 0.1884, 0.8917, 0.849], ["O", 0.3229, 0.344, 0.8109], ["O", 0.1794, 0.6374, 0.7686], ["O", 0.4892, 0.9925, 0.6298], ["Al", 0.5914, 0.9983, 0.7463], ["O", 0.4003, 0.5637, 0.6763], ["Al", 0.5759, 0.7156, 0.6861], ["Ge", 0.9562, 0.9445, 0.8849], ["Al", 0.8057, 0.5561, 0.817], ["O", 0.8064, 0.6284, 0.9635], ["O", 0.9867, 0.9932, 0.6312], ["O", 0.74, 0.9544, 0.7343], ["Al", 0.6586, 0.6528, 0.9499], ["O", 0.6848, 0.3392, 0.965], ["O", 0.1846, 0.3412, 0.6325], ["Al", 0.3384, 0.3476, 0.9469], ["O", 0.5375, 0.1088, 0.8344], ["O", 0.0288, 0.2236, 0.7157], ["O", 0.8263, 0.0025, 0.9141], ["O", 0.207, 0.0876, 0.7302], ["Al", 0.4136, 0.0745, 0.6548], ["Ge", 0.5112, 0.4418, 0.8823], ["O", 0.6565, 0.7444, 0.7794], ["O", 0.1969, 0.3516, 0.966], ["O", 0.6718, 0.4753, 0.6896], ["O", 0.1584, 0.8205, 0.629], ["O", 0.0108, 0.5295, 0.9635], ["O", 0.0301, 0.833, 0.8691], ["O", 0.9889, 0.486, 0.6296], ["O", 0.8057, 0.1691, 0.6302], ["O", 0.7704, 0.8583, 0.8721], ["Al", 0.3919, 0.0551, 0.8076], ["O", 0.1365, 0.801, 0.7382], ["O", 0.0811, 0.2407, 0.9186], ["O", 0.4152, 0.1798, 0.7794], ["O", 0.6805, 0.3405, 0.6291], ["Al", 0.662, 0.8359, 0.9055], ["O", 0.3343, 0.9758, 0.8735], ["O", 0.3447, 0.2013, 0.9637], ["Al", 0.3044, 0.8233, 0.7541], ["O", 0.793, 0.328, 0.9204], ["Al", 0.9479, 0.3776, 0.8369], ["Al", 0.0115, 0.6287, 0.7572], ["Ge", 0.2044, 0.6686, 0.8065], ["O", 0.501, 0.502, 0.9658], ["O", 0.2149, 0.7737, 0.9146], ["Al", 0.1856, 0.6919, 0.9498], ["O", 0.7488, 0.763, 0.6737], ["Ge", 0.3413, 0.4001, 0.6537], ["O", 0.3186, 0.8794, 0.793], ["O", 0.8026, 0.7115, 0.828], ["O", 0.919, 0.5886, 0.9103], ["O", 0.8437, 0.201, 0.8264], ["O", 0.1184, 0.4748, 0.819], ["O", 0.3207, 0.6692, 0.9649], ["O", 0.527, 0.1078, 0.9075], ["O", 0.5363, 0.2789, 0.7226], ["O", 0.9407, 0.6053, 0.7915], ["O", 0.93, 0.5067, 0.7299], ["Al", 0.8316, 0.3387, 0.6431], ["O", 0.6022, 0.6515, 0.7204], ["Al", 0.8376, 0.4287, 0.8857], ["Ge", 0.845, 0.1181, 0.712], ["O", 0.1591, 0.8241, 0.9658], ["Al", 0.6405, 0.1838, 0.939], ["Al", 0.9922, 0.5449, 0.6952], ["O", 0.4628, 0.8017, 0.7531], ["Al", 0.5315, 0.8013, 0.7894], ["O", 0.4267, 0.0007, 0.739], ["Al", 0.1428, 0.7953, 0.6653], ["Al", 0.5576, 0.4572, 0.7205], ["Al", 0.7894, 0.6236, 0.6668], ["Al", 0.6761, 0.2855, 0.6989], ["O", 0.9678, 0.6953, 0.6825], ["O", 0.8981, 0.8053, 0.741], ["O", 0.0035, 0.8993, 0.918], ["O", 0.4008, 0.262, 0.8639], ["Al", 0.049, 0.7721, 0.9051], ["O", 0.6264, 0.4317, 0.8063], ["O", 0.8268, 0.6507, 0.6304], ["Ge", 0.9449, 0.1165, 0.9411], ["O", 0.7206, 0.1696, 0.7247], ["O", 0.5873, 0.1414, 0.673], ["O", 0.2771, 0.9582, 0.6788], ["Ge", 0.6755, 0.7443, 0.8421], ["Al", 0.8436, 0.484, 0.9439], ["Al", 0.3868, 0.1385, 0.7404], ["O", 0.6411, 0.3806, 0.8831], ["O", 0.6769, 0.8792, 0.6313], ["Al", 0.2884, 0.4803, 0.8267], ["O", 0.6759, 0.8131, 0.9646], ["O", 0.3306, 0.6682, 0.629], ["Al", 0.4943, 0.1639, 0.8716], ["O", 0.9704, 0.363, 0.8754], ["O", 0.7977, 0.0414, 0.6771], ["O", 0.5209, 0.576, 0.8558], ["O", 0.8374, 0.1684, 0.9633], ["O", 0.4603, 0.43, 0.7537], ["Al", 0.3398, 0.6878, 0.6654], ["Ge", 0.4695, 0.367, 0.7875], ["Al", 0.8797, 0.941, 0.6616], ["O", 0.856, 0.3732, 0.6806], ["O", 0.0613, 0.1111, 0.866], ["O", 0.354, 0.1669, 0.6315], ["Al", 0.6364, 0.0031, 0.6534]]}, "structure_after_r2scan": {"lattice_angstrom": [[9.228, 5.328, 0.0], [-9.228, 5.328, 0.0], [0.0, 0.0, 46.092]], "sites_fractional": [["Si", 0.9989, 0.4987, 0.5942], ["Si", 0.1612, 0.8276, 0.5939], ["Si", 0.9965, 0.9967, 0.5957], ["Si", 0.1673, 0.3319, 0.5954], ["Si", 0.3309, 0.6653, 0.5939], ["Si", 0.3349, 0.1635, 0.5957], ["Si", 0.4975, 0.4961, 0.5948], ["Si", 0.6673, 0.8393, 0.596], ["Si", 0.4944, 0.9956, 0.593], ["Si", 0.6658, 0.3339, 0.5938], ["Si", 0.8311, 0.6622, 0.5953], ["Si", 0.827, 0.1631, 0.5939], ["C", 0.1646, 0.6637, 0.5804], ["C", 0.3291, 0.9965, 0.5808], ["C", 0.1666, 0.1644, 0.5827], ["C", 0.3321, 0.498, 0.5813], ["C", 0.4992, 0.8317, 0.5809], ["C", 0.4983, 0.3317, 0.581], ["C", 0.6643, 0.6673, 0.5831], ["C", 0.8329, 0.0003, 0.5809], ["C", 0.6619, 0.164, 0.5802], ["C", 0.8328, 0.4993, 0.5801], ["C", 0.9961, 0.8308, 0.5813], ["C", 0.999, 0.3298, 0.5818], ["Si", 0.1659, 0.6659, 0.5398], ["Si", 0.3325, 0.9996, 0.5399], ["Si", 0.1667, 0.1661, 0.5408], ["Si", 0.333, 0.4993, 0.5402], ["Si", 0.5003, 0.833, 0.54], ["Si", 0.4996, 0.3329, 0.5401], ["Si", 0.6661, 0.667, 0.5408], ["Si", 0.8333, 0.0001, 0.5401], ["Si", 0.6657, 0.1662, 0.5397], ["Si", 0.8335, 0.5003, 0.5398], ["Si", 0.999, 0.8327, 0.5403], ["Si", 0.0, 0.3324, 0.5403], ["C", 0.1667, 0.5, 0.5264], ["C", 0.3333, 0.8333, 0.5264], ["C", 0.1667, 1.0, 0.5264], ["C", 0.3333, 0.3333, 0.5264], ["C", 0.5, 0.6667, 0.5264], ["C", 0.5, 0.1667, 0.5264], ["C", 0.6667, 0.5, 0.5264], ["C", 0.8333, 0.8333, 0.5264], ["C", 0.6667, 1.0, 0.5264], ["C", 0.8333, 0.3333, 0.5264], ["C", 0.0, 0.6667, 0.5264], ["C", 0.0, 0.1667, 0.5264], ["Si", 0.1667, 0.5, 0.4853], ["Si", 0.3333, 0.8333, 0.4853], ["Si", 0.1667, 1.0, 0.4853], ["Si", 0.3333, 0.3333, 0.4853], ["Si", 0.5, 0.6667, 0.4853], ["Si", 0.5, 0.1667, 0.4853], ["Si", 0.6667, 0.5, 0.4853], ["Si", 0.8333, 0.8333, 0.4853], ["Si", 0.6667, 1.0, 0.4853], ["Si", 0.8333, 0.3333, 0.4853], ["Si", 0.0, 0.6667, 0.4853], ["Si", 0.0, 0.1667, 0.4853], ["C", 0.1667, 0.6667, 0.4716], ["C", 0.3333, 0.0, 0.4716], ["C", 0.1667, 0.1667, 0.4716], ["C", 0.3333, 0.5, 0.4716], ["C", 0.5, 0.8333, 0.4716], ["C", 0.5, 0.3333, 0.4716], ["C", 0.6667, 0.6667, 0.4716], ["C", 0.8333, 0.0, 0.4716], ["C", 0.6667, 0.1667, 0.4716], ["C", 0.8333, 0.5, 0.4716], ["C", 0.0, 0.8333, 0.4716], ["C", 0.0, 0.3333, 0.4716], ["Si", 0.1667, 0.6667, 0.4307], ["Si", 0.3333, 0.0, 0.4307], ["Si", 0.1667, 0.1667, 0.4307], ["Si", 0.3333, 0.5, 0.4307], ["Si", 0.5, 0.8333, 0.4307], ["Si", 0.5, 0.3333, 0.4307], ["Si", 0.6667, 0.6667, 0.4307], ["Si", 0.8333, 0.0, 0.4307], ["Si", 0.6667, 0.1667, 0.4307], ["Si", 0.8333, 0.5, 0.4307], ["Si", 0.0, 0.8333, 0.4307], ["Si", 0.0, 0.3333, 0.4307], ["C", 1.0, 0.5, 0.4171], ["C", 0.1667, 0.8333, 0.4171], ["C", 0.0, 0.0, 0.4171], ["C", 0.1667, 0.3333, 0.4171], ["C", 0.3333, 0.6667, 0.4171], ["C", 0.3333, 0.1667, 0.4171], ["C", 0.5, 0.5, 0.4171], ["C", 0.6667, 0.8333, 0.4171], ["C", 0.5, 1.0, 0.4171], ["C", 0.6667, 0.3333, 0.4171], ["C", 0.8333, 0.6667, 0.4171], ["C", 0.8333, 0.1667, 0.4171], ["Si", 1.0, 0.5, 0.376], ["Si", 0.1667, 0.8333, 0.376], ["Si", 0.0, 0.0, 0.376], ["Si", 0.1667, 0.3333, 0.376], ["Si", 0.3333, 0.6667, 0.376], ["Si", 0.3333, 0.1667, 0.376], ["Si", 0.5, 0.5, 0.376], ["Si", 0.6667, 0.8333, 0.376], ["Si", 0.5, 1.0, 0.376], ["Si", 0.6667, 0.3333, 0.376], ["Si", 0.8333, 0.6667, 0.376], ["Si", 0.8333, 0.1667, 0.376], ["C", 0.1667, 0.6667, 0.3624], ["C", 0.3333, 0.0, 0.3624], ["C", 0.1667, 0.1667, 0.3624], ["C", 0.3333, 0.5, 0.3624], ["C", 0.5, 0.8333, 0.3624], ["C", 0.5, 0.3333, 0.3624], ["C", 0.6667, 0.6667, 0.3624], ["C", 0.8333, 0.0, 0.3624], ["C", 0.6667, 0.1667, 0.3624], ["C", 0.8333, 0.5, 0.3624], ["C", 0.0, 0.8333, 0.3624], ["C", 0.0, 0.3333, 0.3624], ["H", 0.1667, 0.6667, 0.3392], ["H", 0.3333, 0.0, 0.3392], ["H", 0.1667, 0.1667, 0.3392], ["H", 0.3333, 0.5, 0.3392], ["H", 0.5, 0.8333, 0.3392], ["H", 0.5, 0.3333, 0.3392], ["H", 0.6667, 0.6667, 0.3392], ["H", 0.8333, 0.0, 0.3392], ["H", 0.6667, 0.1667, 0.3392], ["H", 0.8333, 0.5, 0.3392], ["H", 0.0, 0.8333, 0.3392], ["H", 0.0, 0.3333, 0.3392], ["Si", 0.0038, 0.5041, 0.0004], ["Si", 0.1673, 0.8368, 0.0002], ["Si", 0.0012, 0.0069, 0.0002], ["Si", 0.1735, 0.3372, 0.0002], ["Si", 0.3345, 0.6688, 0.9998], ["Si", 0.3349, 0.1706, 0.9986], ["Si", 0.4999, 0.5, 0.0022], ["Si", 0.6684, 0.8332, 0.9996], ["Si", 0.5046, 0.0055, 0.9978], ["Si", 0.6673, 0.3333, 0.0011], ["Si", 0.8327, 0.6628, 0.9999], ["Si", 0.8349, 0.1673, 0.9998], ["C", 0.1679, 0.6689, 0.0142], ["C", 0.3363, 0.0037, 0.0122], ["C", 0.1691, 0.1686, 0.0141], ["C", 0.3361, 0.5041, 0.0145], ["C", 0.5023, 0.8367, 0.0121], ["C", 0.5019, 0.3342, 0.0141], ["C", 0.6687, 0.6666, 0.0139], ["C", 0.8326, 0.0011, 0.0136], ["C", 0.6696, 0.1685, 0.0135], ["C", 0.8357, 0.5, 0.0137], ["C", 0.998, 0.8351, 0.0122], ["C", 0.003, 0.3357, 0.0123], ["Si", 0.1669, 0.6668, 0.0548], ["Si", 0.3341, 0.0009, 0.0538], ["Si", 0.1673, 0.1668, 0.0546], ["Si", 0.3337, 0.5008, 0.055], ["Si", 0.5003, 0.8342, 0.0539], ["Si", 0.4999, 0.3329, 0.0548], ["Si", 0.6672, 0.6667, 0.0548], ["Si", 0.8328, 0.0001, 0.0545], ["Si", 0.667, 0.1664, 0.0545], ["Si", 0.8339, 0.5, 0.0548], ["Si", 0.9992, 0.8336, 0.0542], ["Si", 0.0005, 0.3337, 0.0542], ["C", 0.1667, 0.5, 0.0682], ["C", 0.3333, 0.8333, 0.0682], ["C", 0.1667, 1.0, 0.0682], ["C", 0.3333, 0.3333, 0.0682], ["C", 0.5, 0.6667, 0.0682], ["C", 0.5, 0.1667, 0.0682], ["C", 0.6667, 0.5, 0.0682], ["C", 0.8333, 0.8333, 0.0682], ["C", 0.6667, 1.0, 0.0682], ["C", 0.8333, 0.3333, 0.0682], ["C", 0.0, 0.6667, 0.0682], ["C", 0.0, 0.1667, 0.0682], ["Si", 0.1667, 0.5, 0.1093], ["Si", 0.3333, 0.8333, 0.1093], ["Si", 0.1667, 1.0, 0.1093], ["Si", 0.3333, 0.3333, 0.1093], ["Si", 0.5, 0.6667, 0.1093], ["Si", 0.5, 0.1667, 0.1093], ["Si", 0.6667, 0.5, 0.1093], ["Si", 0.8333, 0.8333, 0.1093], ["Si", 0.6667, 1.0, 0.1093], ["Si", 0.8333, 0.3333, 0.1093], ["Si", 0.0, 0.6667, 0.1093], ["Si", 0.0, 0.1667, 0.1093], ["C", 0.1667, 0.6667, 0.1229], ["C", 0.3333, 0.0, 0.1229], ["C", 0.1667, 0.1667, 0.1229], ["C", 0.3333, 0.5, 0.1229], ["C", 0.5, 0.8333, 0.1229], ["C", 0.5, 0.3333, 0.1229], ["C", 0.6667, 0.6667, 0.1229], ["C", 0.8333, 0.0, 0.1229], ["C", 0.6667, 0.1667, 0.1229], ["C", 0.8333, 0.5, 0.1229], ["C", 0.0, 0.8333, 0.1229], ["C", 0.0, 0.3333, 0.1229], ["Si", 0.1667, 0.6667, 0.1639], ["Si", 0.3333, 0.0, 0.1639], ["Si", 0.1667, 0.1667, 0.1639], ["Si", 0.3333, 0.5, 0.1639], ["Si", 0.5, 0.8333, 0.1639], ["Si", 0.5, 0.3333, 0.1639], ["Si", 0.6667, 0.6667, 0.1639], ["Si", 0.8333, 0.0, 0.1639], ["Si", 0.6667, 0.1667, 0.1639], ["Si", 0.8333, 0.5, 0.1639], ["Si", 0.0, 0.8333, 0.1639], ["Si", 0.0, 0.3333, 0.1639], ["C", 1.0, 0.5, 0.1774], ["C", 0.1667, 0.8333, 0.1774], ["C", 0.0, 0.0, 0.1774], ["C", 0.1667, 0.3333, 0.1774], ["C", 0.3333, 0.6667, 0.1774], ["C", 0.3333, 0.1667, 0.1774], ["C", 0.5, 0.5, 0.1774], ["C", 0.6667, 0.8333, 0.1774], ["C", 0.5, 1.0, 0.1774], ["C", 0.6667, 0.3333, 0.1774], ["C", 0.8333, 0.6667, 0.1774], ["C", 0.8333, 0.1667, 0.1774], ["Si", 1.0, 0.5, 0.2185], ["Si", 0.1667, 0.8333, 0.2185], ["Si", 0.0, 0.0, 0.2185], ["Si", 0.1667, 0.3333, 0.2185], ["Si", 0.3333, 0.6667, 0.2185], ["Si", 0.3333, 0.1667, 0.2185], ["Si", 0.5, 0.5, 0.2185], ["Si", 0.6667, 0.8333, 0.2185], ["Si", 0.5, 1.0, 0.2185], ["Si", 0.6667, 0.3333, 0.2185], ["Si", 0.8333, 0.6667, 0.2185], ["Si", 0.8333, 0.1667, 0.2185], ["C", 0.1667, 0.6667, 0.2322], ["C", 0.3333, 0.0, 0.2322], ["C", 0.1667, 0.1667, 0.2322], ["C", 0.3333, 0.5, 0.2322], ["C", 0.5, 0.8333, 0.2322], ["C", 0.5, 0.3333, 0.2322], ["C", 0.6667, 0.6667, 0.2322], ["C", 0.8333, 0.0, 0.2322], ["C", 0.6667, 0.1667, 0.2322], ["C", 0.8333, 0.5, 0.2322], ["C", 0.0, 0.8333, 0.2322], ["C", 0.0, 0.3333, 0.2322], ["H", 0.1667, 0.6667, 0.2554], ["H", 0.3333, 0.0, 0.2554], ["H", 0.1667, 0.1667, 0.2554], ["H", 0.3333, 0.5, 0.2554], ["H", 0.5, 0.8333, 0.2554], ["H", 0.5, 0.3333, 0.2554], ["H", 0.6667, 0.6667, 0.2554], ["H", 0.8333, 0.0, 0.2554], ["H", 0.6667, 0.1667, 0.2554], ["H", 0.8333, 0.5, 0.2554], ["H", 0.0, 0.8333, 0.2554], ["H", 0.0, 0.3333, 0.2554], ["Al", 0.1372, 0.15, 0.7009], ["O", 0.1671, 0.6434, 0.6804], ["Al", 0.0585, 0.2683, 0.8816], ["O", 0.3904, 0.3877, 0.9115], ["O", 0.0038, 0.9708, 0.6894], ["Al", 0.0477, 0.8838, 0.7193], ["O", 0.2981, 0.2799, 0.6838], ["Al", 0.2216, 0.1924, 0.843], ["O", 0.6073, 0.8486, 0.8266], ["O", 0.5253, 0.0303, 0.9628], ["O", 0.4986, 0.8337, 0.9003], ["Ge", 0.7176, 0.7692, 0.7451], ["O", 0.2227, 0.0341, 0.8267], ["O", 0.0022, 0.0287, 0.9651], ["O", 0.3576, 0.6377, 0.8089], ["Al", 0.3841, 0.9005, 0.9021], ["O", 0.1506, 0.7144, 0.8375], ["O", 0.838, 0.4583, 0.8447], ["O", 0.4911, 0.4804, 0.6312], ["O", 0.204, 0.3499, 0.8561], ["O", 0.6441, 0.6644, 0.9139], ["O", 0.5034, 0.8261, 0.6775], ["Al", 0.6578, 0.0462, 0.8202], ["O", 0.6068, 0.9928, 0.7843], ["Al", 0.1702, 0.8767, 0.8488], ["O", 0.3021, 0.3253, 0.8094], ["O", 0.1612, 0.6256, 0.7685], ["O", 0.486, 0.9876, 0.6293], ["Al", 0.5786, 0.9818, 0.7457], ["O", 0.391, 0.553, 0.676], ["Al", 0.5661, 0.7046, 0.686], ["Ge", 0.9412, 0.934, 0.8865], ["Al", 0.7853, 0.5403, 0.8163], ["O", 0.804, 0.6251, 0.9634], ["O", 0.9836, 0.9903, 0.6308], ["O", 0.7252, 0.9366, 0.7335], ["Al", 0.6583, 0.6524, 0.9503], ["O", 0.6785, 0.3348, 0.9649], ["O", 0.1812, 0.338, 0.6321], ["Al", 0.3406, 0.3453, 0.9475], ["O", 0.5223, 0.0943, 0.8335], ["O", 0.019, 0.2085, 0.7151], ["O", 0.8233, 0.9948, 0.9139], ["O", 0.1955, 0.0727, 0.7288], ["Al", 0.4071, 0.0667, 0.6542], ["Ge", 0.4948, 0.422, 0.881], ["O", 0.6424, 0.7277, 0.7788], ["O", 0.1957, 0.3459, 0.9655], ["O", 0.6618, 0.4641, 0.6889], ["O", 0.1565, 0.8174, 0.6286], ["O", 0.0055, 0.5249, 0.9631], ["O", 0.0155, 0.8227, 0.8695], ["O", 0.9862, 0.4821, 0.6294], ["O", 0.8029, 0.1655, 0.63], ["O", 0.7572, 0.8502, 0.8721], ["Al", 0.3757, 0.0406, 0.807], ["O", 0.124, 0.7889, 0.7374], ["O", 0.069, 0.2372, 0.9179], ["O", 0.3992, 0.1632, 0.7784], ["O", 0.6795, 0.3385, 0.6289], ["Al", 0.6523, 0.8292, 0.9063], ["O", 0.3203, 0.9592, 0.8723], ["O", 0.3466, 0.1983, 0.9637], ["Al", 0.2901, 0.8091, 0.7535], ["O", 0.7767, 0.3167, 0.9198], ["Al", 0.9286, 0.3619, 0.8358], ["Al", 0.9946, 0.6183, 0.7566], ["Ge", 0.192, 0.6569, 0.806], ["O", 0.5001, 0.5004, 0.9657], ["O", 0.2019, 0.7601, 0.9142], ["Al", 0.1804, 0.6861, 0.9501], ["O", 0.7377, 0.7512, 0.6735], ["Ge", 0.3363, 0.3909, 0.6531], ["O", 0.3064, 0.8652, 0.7927], ["O", 0.786, 0.6959, 0.8285], ["O", 0.9043, 0.5757, 0.9093], ["O", 0.8276, 0.184, 0.8259], ["O", 0.0981, 0.4599, 0.8175], ["O", 0.3177, 0.6659, 0.9645], ["O", 0.5077, 0.0969, 0.9073], ["O", 0.5263, 0.2655, 0.7218], ["O", 0.9126, 0.5891, 0.7896], ["O", 0.918, 0.4957, 0.7293], ["Al", 0.8294, 0.3344, 0.6427], ["O", 0.5897, 0.636, 0.72], ["Al", 0.822, 0.415, 0.885], ["Ge", 0.8351, 0.103, 0.7118], ["O", 0.1604, 0.8227, 0.9655], ["Al", 0.6221, 0.1776, 0.9387], ["Al", 0.9847, 0.5363, 0.6949], ["O", 0.4468, 0.7848, 0.7528], ["Al", 0.5181, 0.7847, 0.7888], ["O", 0.4153, 0.9861, 0.7386], ["Al", 0.1351, 0.7877, 0.6646], ["Al", 0.5426, 0.4416, 0.7191], ["Al", 0.7805, 0.614, 0.6661], ["Al", 0.6694, 0.2748, 0.6986], ["O", 0.9599, 0.6866, 0.6823], ["O", 0.8862, 0.7908, 0.7402], ["O", 0.9931, 0.8869, 0.9187], ["O", 0.3817, 0.2451, 0.8629], ["Al", 0.0356, 0.7593, 0.9052], ["O", 0.6042, 0.4152, 0.8066], ["O", 0.826, 0.6513, 0.6303], ["Ge", 0.9403, 0.1125, 0.9414], ["O", 0.7099, 0.1544, 0.7244], ["O", 0.5801, 0.132, 0.6727], ["O", 0.2709, 0.9498, 0.6783], ["Ge", 0.6613, 0.7306, 0.8429], ["Al", 0.8361, 0.4749, 0.9437], ["Al", 0.3747, 0.1235, 0.739], ["O", 0.6246, 0.3615, 0.8811], ["O", 0.6817, 0.8781, 0.6314], ["Al", 0.2637, 0.4592, 0.8245], ["O", 0.6742, 0.8125, 0.9645], ["O", 0.329, 0.6647, 0.6287], ["Al", 0.4781, 0.1484, 0.8707], ["O", 0.9526, 0.3488, 0.8743], ["O", 0.7885, 0.0317, 0.6767], ["O", 0.5088, 0.5618, 0.8564], ["O", 0.8352, 0.165, 0.9632], ["O", 0.4453, 0.413, 0.7525], ["Al", 0.3316, 0.6779, 0.6649], ["Ge", 0.4509, 0.3499, 0.7864], ["Al", 0.8618, 0.9278, 0.6589], ["O", 0.8492, 0.3647, 0.6804], ["O", 0.0456, 0.0976, 0.8663], ["O", 0.3517, 0.1638, 0.6313], ["Al", 0.6303, 0.9973, 0.6532]]}, "definitions": "The barrier for holes is the channel's valence edge less the insulator's, and that for electrons is the insulator's conduction edge less the channel's. By our own rule, the glass's valence edge passes over one filled level for every 20 anions, which in oxides usually puts it 0.2 to 0.7 eV under the highest, and with nitrogen can put it further. Its conduction edge passes over up to as many empty levels that are spread over fewer than ten atoms.", "run_times": ["r²SCAN and HSE06 on the channel's crystal (8 atoms): 8 s on 16 vCPUs (Intel Xeon).", "melt, quench and vibrations of the glass with PET-MAD, 6 runs (117 atoms): 2,836 to 7,201 s each on 4 vCPUs (AMD EPYC).", "r²SCAN relaxation of the glass in the DFT code, 6 runs (117 atoms): 116 to 403 s each on 16 vCPUs (AMD EPYC, Intel Xeon).", "levels of the glass in the DFT code, once with HSE06 and twice with dielectric-dependent PBE0, 6 runs (117 atoms): 180 to 620 s each on 16 vCPUs (AMD EPYC, Intel Xeon).", "melt and quench of the insulator on the channel with PET-MAD, 10 runs (297 atoms): 915 to 1,976 s each on 16 vCPUs (AMD EPYC, Intel Xeon).", "r²SCAN relaxation of the stack in the DFT code, 10 runs (393 atoms): 153 to 537 s each on 16 vCPUs (AMD EPYC, Intel Xeon)."]}